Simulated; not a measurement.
{"formula": "Ba2MgBiAs", "space_group": "Cmc2_1", "property": "piezoelectric response", "method": {"name": "r²SCAN+rVV10, from the Berry phases and stresses of strained cells, the Born charges and the vibrations at Γ, at 0 K, with the response to a field in r²SCAN", "program": "dft", "known_error": "In our tests of r²SCAN on three crystals like wurtzite, d₃₃ was 2 to 20% from the measured one, and a soft crystal's coefficients, or those whose electrons' and atoms' parts largely cancel, can be much further off."}, "notes": ["The coefficients are the independent ones of one domain, in Voigt's notation, with x along a and y in the plane of a and b. e is for a held strain, and d for a free crystal. Both change sign in the inverted crystal.", "The remaining notes are on the crystal's structure and ground state.", "The ground state's two gaps alone don't show whether spin–orbit coupling has inverted the bands.", "Without spin–orbit coupling, the gap in r²SCAN+rVV10 of a compound of Pb, Bi or Po can be far wider than the real one, as it is in PbTe and Bi₂Te₃.", "With spin–orbit coupling a gap in r²SCAN+rVV10 is usually too narrow, unless the bands are inverted, so it needn't be nearer the real one than the gap without."], "caution": "Some of these results are doubtful; see the notes after them.", "values": {"largest_longitudinal_e_C_per_m2": 0.45, "largest_longitudinal_d_pC_per_N": 15.4, "largest_shear_d_pC_per_N": 30.7, "size_of_hydrostatic_d_pC_per_N": 2.4, "largest_longitudinal_g_mV_m_per_N": 98.9, "largest_thickness_coupling_k2_percent": 2.6, "largest_shear_thickness_coupling_k2_percent": 7.9, "largest_clamped_film_e31f_C_per_m2": 0.52, "largest_harvesting_figure_GPa": 1.8, "e_C_per_m2": {"e15": 0.01, "e24": -0.41, "e31": 0.16, "e32": -0.41, "e33": 0.14}, "d_pC_per_N": {"d15": 0.4, "d24": -30.7, "d31": 4.4, "d32": -11.5, "d33": 4.7}, "elastic_constants_GPa": {"C11": 68.3, "C12": 22.3, "C13": 25.4, "C22": 52.7, "C23": 20.9, "C33": 57.0, "C44": 13.2, "C55": 29.1, "C66": 27.1}}, "structure": {"cell": {"a": 4.736, "b": 17.723, "c": 8.577}, "sites": [["Ba", "4a", 0, 0.041, 0], ["Ba", "4a", 0, 0.2171, 0.3622], ["Mg", "4a", 0, 0.404, 0.153], ["Bi", "4a", 0, 0.4322, 0.7996], ["As", "4a", 0, 0.1644, 0.726]], "relaxed_in": "r²SCAN+rVV10", "starting_structure": "a calculated one from the Open Quantum Materials Database"}, "ground_state": {"method": "r²SCAN+rVV10", "program": "dft", "energy_above_hull_meV_per_atom": 23, "magnetic_order": "none"}, "notes_on_the_results": {"notes": ["The longitudinal e is largest in size along (x, y, z) = (0.00, 0.84, 0.55), at −0.45 C/m². Of that, +0.02 comes from the electrons with the atoms held, and −0.47 from the atoms' shifts, to which the vibration at 85 cm⁻¹ (56% Ba and 43% Bi, by kinetic energy) gives −0.27.", "A plate's most nearly longitudinal thickness vibration has a coupling k² of up to 2.6%, with the plate's normal along (x, y, z) = (0.00, 0.83, 0.55). Along it, the static permittivity with the cell held is 16.4, and the stiffness against stretching is 51 GPa. A shear thickness vibration's k² is up to 7.9%, with the normal along b. Its motion is along (x, y, z) = (0.00, 0.00, 1.00), with an e of 0.41 C/m² in size and a stiffness at zero field of 13.2 GPa. The static permittivity along that normal is 16.4.", "In a film that its substrate holds in the plane, the transverse coefficient e₃₁,f, which is the charge on its faces for a stretch in the plane, is up to 0.52 C/m² in size, with the film's normal along (x, y, z) = (0.00, 0.88, 0.47). With that normal, e₃₁,f is +0.52 C/m² for a stretch along (x, y, z) = (0.00, −0.47, 0.88), against +0.28 for one across that. Of the +0.52, −0.02 comes from the electrons with the atoms held, and +0.54 from the atoms' shifts, to which the vibration at 85 cm⁻¹ (56% Ba and 43% Bi, by kinetic energy) gives +0.41. The harvesting figure e₃₁,f²/ε is up to 1.8 GPa, with the normal along (x, y, z) = (0.00, 0.88, 0.48), where the film's relative permittivity is 16.9.", "In size, the largest longitudinal d is 15.4 pC/N, along (x, y, z) = (0.00, 0.84, 0.55). The largest voltage coefficient g of a plate with electrodes on its faces, which is d over the free crystal's permittivity, both along its normal, is 98.9 mV m/N, along (x, y, z) = (0.00, 0.83, 0.55). The largest shear coefficient of any cut is 30.7 pC/N in size, with the field along b, and the shear in a plane that contains the field. The hydrostatic coefficient, which is the polarisation that an equal pressure on all sides gives, is 2.4 pC/N in size. For a field along the polar axis, in whichever sense gives the larger result, the least of the three principal strain coefficients is −4.7 pC/N.", "Spin–orbit coupling may invert the bands, and these values, which leave it out, could then be far off."]}, "run_times": {"this_property": ["r²SCAN+rVV10 finite-difference Γ-point phonons with their ground state (10 atoms, 144 k-points): 1.7 min on 16 vCPUs (AMD EPYC).", "r²SCAN DFPT permittivity and Born charges with their ground state (10 atoms, 144 k-points, further k-points of its own for the field's response): 73 s on 16 vCPUs (AMD EPYC).", "r²SCAN+rVV10 single point with Berry-phase polarisation, 7 runs (10 atoms, 600 k-points): 26 to 79 s each on 16 vCPUs, summing to 6.5 min.", "Together these used 2.5 vCPU-hours."]}}